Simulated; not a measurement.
{"formula": "CaPd(BO3)2", "space_group": "R-3", "property": "effective masses", "method": {"name": "r²SCAN without spin–orbit coupling or phonons, as the bare bands' conductivity masses, averaged over each edge's carriers at 300 K", "program": "The DFT code and BoltzTraP2 26.3.1"}, "notes": ["A carrier's mass is the harmonic mean over directions.", "The distance to the next band is the least at one k-point, among the states within 0.1 eV of the edge.", "Coordinates of k are in the reciprocal axes of the conventional cell.", "The remaining notes are on the crystal's structure and ground state.", "In our tests on compounds of Rh, Ir, Pd, Pt or Au with oxygen or a halogen, the gap in r²SCAN was typically 30 to 50% narrower than HSE06's, which may itself be too wide."], "caution": "Some of these results are doubtful; see the notes after them.", "values": {"electron_mass_mₑ": 3.6, "electron_masses_by_direction_mₑ": {"in the ab plane": 3.4, "along c": 4.2}, "electron_density_of_states_mass_mₑ": 11, "effective_density_of_conduction_states_at_300_K_per_cm3": 9.3e+20, "conduction_bottom_at": "near k = (0.03, 0.39, 0.78)", "distance_to_the_next_conduction_band_eV": 0.17, "hole_mass_mₑ": 2.4, "hole_masses_by_direction_mₑ": {"in the ab plane": 2.6, "along c": 2.1}, "hole_density_of_states_mass_mₑ": 8.2, "effective_density_of_valence_states_at_300_K_per_cm3": 5.9e+20, "valence_top_at": "near k = (0.49, −0.17, 0.72)", "distance_to_the_next_valence_band_eV": 0.11}, "structure": {"cell": {"a": 4.777, "c": 16.016}, "sites": [["Ca", "3a", 0, 0, 0], ["Pd", "3b", 0, 0, 0.5], ["B", "6c", 0, 0, 0.2341], ["O", "18f", 0.0274, 0.2999, 0.2393]], "relaxed_in": "r²SCAN", "starting_structure": "a calculated one from the Open Quantum Materials Database"}, "ground_state": {"method": "r²SCAN", "program": "dft", "energy_above_hull_meV_per_atom": 20, "magnetic_order": "none"}, "notes_on_the_results": {"notes": ["HSE06 puts the conduction bottom at zone-boundary point k = (0, 0.5, 1), so the electrons' masses may differ from these."], "on_the_method": {"known_error": "We have no test on bands as narrow as its electrons', whose masses depend strongly on the functional, and whose real carriers often hop as small polarons."}}, "run_times": {"this_property": ["r²SCAN single point with band energies, 2 runs (10 atoms, 98 k-points): 7 s (bands at 2 k-points) and 15 s (bands at 114 k-points) on 4 vCPUs (AMD EPYC).", "r²SCAN single point with band energies, 4 runs (10 atoms, 98 k-points): from 9 s (bands at 284 k-points) to 11 s (bands at 267 k-points) on 16 vCPUs (AMD EPYC), summing to 39 s.", "BoltzTraP2, band interpolation and Boltzmann transport (10 atoms, 5 bands, 625 irreducible k-points): 15 s on 4 vCPUs (Intel Xeon).", "Together these used 13 vCPU-minutes."]}}